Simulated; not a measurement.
{"formula": "SrCu3O4", "space_group": "Pm-3n", "property": "altermagnetism and spin splitting", "method": {"name": "r²SCAN+U (U = 3 eV on Cu)", "program": "dft", "known_error": "Its classing of a given order agreed with a second analysis for all 137 antiferromagnets in our tests, so it is as sure as the calculated order and structure."}, "notes": ["These values belong to the calculated collinear order, which may well not be the real one, and another order would have others.", "The remaining notes are on the crystal's structure and ground state.", "In our tests on ten oxides and oxychlorides of divalent Cu, the gap in r²SCAN with a U missed measured ones by 0.4 eV on average, and was from 1.0 too narrow to 0.4 too wide.", "r²SCAN+U can choose the wrong magnetic order, or give one to a crystal that really has none."], "caution": "The crystal's structure or ground state is in some doubt; see the notes after the results.", "structure": {"cell": {"a": 5.68}, "sites": [["Sr", "2a", 0, 0, 0], ["Cu", "6c", 0.25, 0, 0.5], ["O", "8e", 0.25, 0.25, 0.25]], "relaxed_in": "r²SCAN+U (U = 3 eV on Cu)", "starting_structure": "a calculated one from the Alexandria database"}, "values": {"is_altermagnet": false, "largest_spin_moment_within_a_sphere_μB": 0.58, "best_other_order_less_best_altermagnet_meV_per_magnetic_atom": -18}, "ground_state": {"method": "r²SCAN+U", "program": "dft", "energy_above_hull_meV_per_atom": 68, "magnetic_order": "antiferromagnetic"}, "notes_on_the_results": {"notes": ["In the calculated order, spins are opposed in 1/3 of the Cu–Cu pairs at 2.84 Å and in 2/3 at 3.48 Å. The real crystal's pattern can be another.", "It isn't an altermagnet, since a translation takes one spin's atoms to the other's, which makes the two spins' bands the same at every k-point. Of the orders that were searched, the best altermagnet lies 18 meV per Cu higher. That compares the best order of each sort on the structure and k-points of the search's rougher runs, and so leaves out what each gains by relaxing.", "The remaining notes are on the crystal's structure and ground state.", "Another structure of this formula, one built by analogy in space group Cmmm, lies 44 meV per atom below the crystal.", "In its magnetic order, a distortion shifts atoms by up to 0.02 Å, which is averaged out in the structure that is given."]}}